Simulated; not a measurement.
{"formula": "BaSn2O3", "space_group": "C2/m", "property": "spin–orbit splittings at the band edges", "method": {"name": "r²SCAN with spin–orbit coupling", "program": "dft", "known_error": "In our tests on 11 semiconductors with no atom heavier than tellurium, r²SCAN's split-off energies were typically 5% under the measured ones (in Carrier and Wei, arXiv:cond-mat/0403409), while its gaps are usually too narrow, and its spin splittings have had only one test against measurement (Sakano et al., arXiv:1205.3005)."}, "notes": ["The bands, and so the gap, were made self-consistent with spin–orbit coupling, with no atom moved.", "The crystal has an inversion, which with time reversal keeps every level twofold, so no band's spins are split.", "Coordinates of k are in the reciprocal axes of the conventional cell."], "caution": "The crystal's structure or ground state is in some doubt; see the notes after the results.", "values": {"r²SCAN_gap_without_the_coupling_eV": 0.4, "r²SCAN_gap_with_the_coupling_eV": 0.4, "valence_top_at": "zone-boundary point k = (1, 0, −0.5)", "conduction_bottom_at": "near k = (0.67, 0, −0.31)", "valence_spin_splitting_meV": 0, "valence_spin_splitting_coefficient_α_eV_Å": 0, "conduction_spin_splitting_meV": 0, "conduction_spin_splitting_coefficient_α_eV_Å": 0}, "structure": {"cell": {"a": 10.426, "b": 5.824, "c": 7.889, "beta": 101.26}, "sites": [["Ba", "4i", 0.1813, 0, 0.1084], ["Sn", "4i", 0.1266, 0, 0.6527], ["Sn", "4i", 0.4455, 0, 0.6823], ["O", "4i", 0.3026, 0, 0.8373], ["O", "8j", 0.0616, 0.2419, 0.8102]], "relaxed_in": "r²SCAN+rVV10", "starting_structure": "a calculated one from the Open Quantum Materials Database"}, "ground_state": {"method": "r²SCAN+rVV10", "program": "dft", "energy_above_hull_meV_per_atom": 145, "magnetic_order": "none"}, "notes_on_the_results": {"notes": ["Without the coupling, neither edge is a threefold level that lies clear of the other bands, so no split-off energy is given.", "The remaining notes are on the crystal's structure and ground state.", "The crystal's relaxation began in space group C2 with 12 atoms in the primitive cell, and ended within 0.03 Å of the higher symmetry of space group C2/m.", "Another structure of this formula, one from OQMD in space group C2/c, lies 33 meV per atom below the crystal.", "In r²SCAN+rVV10, a gap as narrow as this crystal's is often half the real one, or less."]}, "run_times": {"this_property": ["r²SCAN single point, 2 runs (12 atoms): 12 s (48 k-points) and 26 s (192 k-points) on 4 vCPUs (AMD EPYC).", "r²SCAN single point with band energies (12 atoms, 108 k-points, bands at 170 k-points): 23 s on 16 vCPUs (AMD EPYC).", "r²SCAN single point with band energies (12 atoms, 108 k-points, bands at 28 k-points): 22 s on 4 vCPUs (AMD EPYC).", "r²SCAN+SOC single point with band energies (12 atoms, 72 k-points, with a search for the band edges over many further k-points): 28 s on 16 vCPUs (AMD EPYC).", "Together these used 18 vCPU-minutes."]}}